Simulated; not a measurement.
{"formula": "SrPdIn5", "space_group": "P4/mmm", "property": "Bader charges", "method": {"name": "r²SCAN, with Bader's analysis of the density", "program": "our DFT code", "known_error": "In our tests on over 100 crystals, our DFT code's and VASP's mean charges of an element differed by 0.01 e in the median, and by about 0.3 e at most, in perchlorates, where our DFT code's match a calculation with all the electrons."}, "notes": ["Sites are numbered by element in the order of the structure's list, and are given only where an element's atoms differ by 0.05 e or more.", "A Bader charge is not an oxidation state: in a salt it's usually smaller, and in an alloy it also counts how the atoms share the space.", "Our own script averages the atoms' charges, and gives any maximum of the density on a bond between two like atoms of a non-metal or metalloid to those atoms.", "Electrons between the atoms, as in an electride, count as an atom's unless the density has a maximum there."], "structure": {"cell": {"a": 4.773, "c": 7.674}, "sites": [["Sr", "1a", 0, 0, 0], ["Pd", "1b", 0, 0, 0.5], ["In", "1c", 0.5, 0.5, 0], ["In", "4i", 0, 0.5, 0.3045]], "relaxed_in": "r²SCAN", "starting_structure": "a calculated one from the Alexandria database"}, "values": {"mean_charges_e": {"Sr": 1.23, "Pd": -0.89, "In": -0.07}, "charges_of_unlike_sites_e": {"In1": -0.41, "In2": 0.02}, "mean_basin_volumes_Å3": {"Sr": 18.6, "Pd": 22.4, "In": 26.8}}, "ground_state": {"method": "r²SCAN", "program": "our DFT code", "energy_above_hull_meV_per_atom": 43, "magnetic_order": "none"}, "run_times": {"this_property": ["Our DFT code, r²SCAN single point with Bader charges (7 atoms, 512 k-points): 18 s on 4 vCPUs (AMD EPYC)."]}}